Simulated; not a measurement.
{"formula": "Na2CeScSe4", "space_group": "P2/m", "property": "effective masses", "method": {"name": "r²SCAN+rVV10 without spin–orbit coupling or phonons, as the bare bands' conductivity masses, averaged over each edge's carriers at 300 K", "program": "The DFT code and BoltzTraP2 26.3.1", "known_error": "We have no test on magnets or on bands as narrow as its holes', whose masses depend strongly on the functional, and whose real carriers often hop as small polarons."}, "notes": ["A carrier's mass is the harmonic mean over directions.", "The distance to the next band is the least at one k-point, among the states within 0.1 eV of the edge.", "A density-of-states mass is that of one band with both spins which would hold as many carriers.", "The moments are held in their order, which a real crystal may have lost at 300 K. Another order, even of nearly the same energy, can halve or double a heavy mass.", "Values are capped at 50 mₑ. A heavier mass is only rough, and the interpolation's noise can make it far too light.", "Coordinates of k are in the reciprocal axes of the conventional cell.", "The remaining notes are on the crystal's structure and ground state.", "r²SCAN leaves the 4f electron of trivalent Ce at the Fermi level, which can make an insulator a metal. A partly filled 4f shell has several states in r²SCAN, and a calculation can end in one that is up to 0.1 eV per atom above the lowest.", "Beside the open 4f shell of trivalent Ce, Eu or Yb, the gap in r²SCAN+rVV10 usually opens at the 4f levels, and was 4 to 8 times too narrow in our tests on five oxides.", "r²SCAN+rVV10 can choose the wrong magnetic order, or give one to a crystal that really has none."], "caution": "Some of these results are doubtful; see the notes after them.", "structure": {"cell": {"a": 7.131, "b": 4.107, "c": 7.246, "beta": 109.02}, "sites": [["Na", "1a", 0, 0, 0], ["Na", "1e", 0.5, 0.5, 0], ["Ce", "1f", 0, 0.5, 0.5], ["Sc", "1g", 0.5, 0, 0.5], ["Se", "2m", 0.2654, 0, 0.7349], ["Se", "2n", 0.2759, 0.5, 0.2748]], "relaxed_in": "r²SCAN+rVV10", "starting_structure": "a calculated one from the Alexandria database"}, "values": {"electron_mass_mₑ": 0.8, "electron_masses_by_direction_mₑ": {"along b": 0.62, "at 9° from the normal to the bc plane": 0.75, "at 9° from c": 1.3}, "electron_density_of_states_mass_mₑ": 0.81, "effective_density_of_conduction_states_at_300_K_per_cm3": 1.8e+19, "conduction_bottom_at": "zone-boundary point k = (0.5, 0.5, −0.5)", "distance_to_the_next_conduction_band_of_its_spin_eV": 0.1, "distance_to_the_conduction_bottom_of_the_other_spin_eV": 0.06, "hole_mass_mₑ": 41, "hole_masses_by_direction_mₑ": {"along b": 15, "at 4° from c": "over 50", "at 4° from the normal to the bc plane": "over 50"}, "hole_density_of_states_mass_mₑ": 14, "effective_density_of_valence_states_at_300_K_per_cm3": 1.3e+21, "valence_top_at": "zone-boundary point k = (0.5, 0.5, 0)", "distance_to_the_next_valence_band_of_its_spin_eV": 1.48, "distance_to_the_valence_top_of_the_other_spin_eV": 1.5}, "ground_state": {"method": "r²SCAN+rVV10", "program": "dft", "energy_above_hull_meV_per_atom": 31, "magnetic_order": "ferromagnetic", "kind_of_order_is_decided_in_this_method": false}, "notes_on_the_results": {"notes": ["The valence band comes within 0.02 eV of its top at the zone-boundary point k = (0.5, 0.5, −0.5) too.", "Holes, whose edge lies at the zone-boundary point k = (0.5, 0.5, 0): 14.8 mₑ along b, 230 at 4° from c and 1100 at 4° from the normal to the bc plane, with a harmonic mean of 41.2. Their band comes within 0.02 eV of that edge at the zone-boundary point k = (0.5, 0.5, −0.5), where the gap counts as direct. Their density-of-states mass, that of one band with both spins which would hold as many carriers as all their valleys do, is 13.6 mₑ. At the edge's own wavevector, the next band of its spin lies 1.95 eV lower. Among the states within 0.1 eV of the edge, that vertical distance falls to about 1.48 eV. The other spin's edge lies about 1.50 eV lower.", "HSE06 puts the valence top at Γ, so the holes' masses may differ from these.", "The gap of these bands, 0.41 eV, is well under HSE06's, 2.41, so their edges may be other states than the real ones, or have other shapes.", "The conduction band may be cerium's 4f, which r²SCAN misplaces.", "The remaining notes are on the crystal's structure and ground state.", "The magnetic order is undecided, since the lowest states are too close to rank with confidence.", "The gap depends on the order: in r²SCAN+rVV10 and on the same k-points, another state, with opposed spins and no net moment, has a gap that is 0.07 eV wider."]}, "run_times": {"this_property": ["r²SCAN+rVV10 single point with band energies, 5 runs (8 atoms, 210 k-points, spin-polarised): from 35 s (bands at 78 k-points) to 76 s (bands at 298 k-points) on 16 vCPUs (Intel Xeon), summing to 4.6 min.", "BoltzTraP2, band interpolation and Boltzmann transport (8 atoms, 5 bands, 595 irreducible k-points): 5 s on 4 vCPUs (Intel Xeon).", "Together these used 74 vCPU-minutes."]}}